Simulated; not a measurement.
{"formula": "LaPt2", "space_group": "Fd-3m", "property": "formation and cohesive energy", "units": {"formation energy": "eV per atom", "cohesive energy": "eV per atom"}, "notes": ["The measured volume is a single paper's, mostly at room temperature, and other papers' can differ from it by 1 or 2%.", "These energies are for 0 K, without zero-point motion, and without spin–orbit coupling unless their method names it.", "The starting structure is a measured one from the Crystallography Open Database, with 6 atoms in the primitive cell.", "Each ground state has the lowest of a few collinear magnetic orders, which needn't be the real crystal's.", "A method without structure_from relaxed the crystal itself. Its time sums all of its runs on this crystal, with any search of magnetic orders. A method with structure_from starts from that ground state, whose runs its time leaves out, and so does one with relaxed_again_from, which then relaxes the crystal by its own method. Runs on elements and free atoms, which many crystals share, are mostly left out too. Machines differ, so like runs' times can differ severalfold. K-points are counted before symmetry."], "calculated": {"learned potentials": [{"method": "MACE-MPA-0 (a learned potential that was trained on PBE), at its own relaxed structure and not DFT's", "program": "UPET 0.3.1; MACE 0.3.16; ASE 3.30", "values": {"formation energy": -1.093}, "vCPU_hours": 0.44, "longest_run": "The learned potentials MACE-MPA-0, PET-MAD, PET-OMat and PET-OMATPES, relaxation in each (23 atoms): 65 s on 4 vCPUs (AMD EPYC)", "time_is_shared_with": ["PET-MAD", "PET-OMATPES", "PET-OMat"]}, {"method": "PET-MAD (a learned potential that was trained on r²SCAN), at its own relaxed structure and not DFT's", "program": "UPET 0.3.1; MACE 0.3.16; ASE 3.30", "values": {"formation energy": -1.134}, "vCPU_hours": 0.44, "longest_run": "The learned potentials MACE-MPA-0, PET-MAD, PET-OMat and PET-OMATPES, relaxation in each (23 atoms): 65 s on 4 vCPUs (AMD EPYC)", "time_is_shared_with": ["PET-OMATPES", "PET-OMat", "MACE-MPA-0"]}, {"method": "PET-OMat (a learned potential that was trained on PBE), at its own relaxed structure and not DFT's", "program": "UPET 0.3.1; MACE 0.3.16; ASE 3.30", "values": {"formation energy": -1.08}, "vCPU_hours": 0.44, "longest_run": "The learned potentials MACE-MPA-0, PET-MAD, PET-OMat and PET-OMATPES, relaxation in each (23 atoms): 65 s on 4 vCPUs (AMD EPYC)", "time_is_shared_with": ["PET-MAD", "PET-OMATPES", "MACE-MPA-0"]}, {"method": "PET-OMATPES (a learned potential that was trained on r²SCAN), at its own relaxed structure and not DFT's", "program": "UPET 0.3.1; MACE 0.3.16; ASE 3.30", "values": {"formation energy": -1.152}, "vCPU_hours": 0.44, "longest_run": "The learned potentials MACE-MPA-0, PET-MAD, PET-OMat and PET-OMATPES, relaxation in each (23 atoms): 65 s on 4 vCPUs (AMD EPYC)", "time_is_shared_with": ["PET-MAD", "PET-OMat", "MACE-MPA-0"]}], "the local density approximation": [{"method": "LDA", "program": "our DFT code", "notes": ["Its PAW files were made for PBE, and in tests two programs' LDA formation energies typically differed by 0.01 eV per atom, and by 0.02 in oxides."], "values": {"formation energy": -1.09}, "volume_above_measured_percent": -3.3, "magnetic_order": "none", "vCPU_hours": 0.033, "longest_run": "Our DFT code, LDA relaxation (6 atoms, 7×7×7 k-mesh, 5 steps): 5 s on 4 vCPUs (AMD EPYC)"}], "GGAs": [{"method": "AM05", "program": "VASP 6.6.1", "values": {"formation energy": -1.059}, "volume_above_measured_percent": -1.9, "magnetic_order": "none"}, {"method": "BLYP", "program": "our DFT code", "values": {"formation energy": -1.128}, "volume_above_measured_percent": 9.8, "magnetic_order": "none", "vCPU_hours": 0.033, "longest_run": "Our DFT code, BLYP relaxation (6 atoms, 7×7×7 k-mesh, 4 steps): 6 s on 4 vCPUs (AMD EPYC)"}, {"method": "PBE", "program": "VASP 6.6.1", "values": {"formation energy": -1.073}, "volume_above_measured_percent": 3.2, "magnetic_order": "none"}, {"method": "PBE", "program": "our DFT code", "values": {"formation energy": -1.071}, "volume_above_measured_percent": 3.2, "magnetic_order": "none", "vCPU_hours": 0.041, "longest_run": "Our DFT code, PBE single point with band energies (6 atoms, 7×7×7 k-mesh, bands at 72 k-points): 11 s on 4 vCPUs (AMD EPYC)"}, {"method": "PBEsol", "program": "our DFT code", "values": {"formation energy": -1.072}, "volume_above_measured_percent": -1.2, "magnetic_order": "none", "vCPU_hours": 0.03, "longest_run": "Our DFT code, PBEsol relaxation (6 atoms, 7×7×7 k-mesh, 5 steps): 5 s on 4 vCPUs (AMD EPYC)"}, {"method": "PBEsol", "program": "VASP 6.6.1", "values": {"formation energy": -1.076}, "volume_above_measured_percent": -1.4, "magnetic_order": "none"}, {"method": "revPBE", "program": "our DFT code", "values": {"formation energy": -1.063}, "volume_above_measured_percent": 4.8, "magnetic_order": "none", "vCPU_hours": 0.034, "longest_run": "Our DFT code, revPBE relaxation (6 atoms, 7×7×7 k-mesh, 5 steps): 6 s on 4 vCPUs (AMD EPYC)"}, {"method": "RPBE", "program": "our DFT code", "values": {"formation energy": -1.06}, "volume_above_measured_percent": 5.4, "magnetic_order": "none", "vCPU_hours": 0.033, "longest_run": "Our DFT code, RPBE relaxation (6 atoms, 7×7×7 k-mesh, 6 steps): 6 s on 4 vCPUs (AMD EPYC)"}], "GGAs with dispersion forces": [{"method": "BEEF-vdW", "program": "VASP 6.6.1", "values": {"formation energy": -1.07}, "volume_above_measured_percent": 5.3, "magnetic_order": "none", "notes_on_the_results": {"notes": ["Its formation energy is from double hcp La (space group P6_3/mmc) and fcc Pt (space group Fm-3m, ferromagnetic in BEEF-vdW, unlike the real metal)."]}}, {"method": "optB86b-vdW", "program": "VASP 6.6.1", "values": {"formation energy": -1.099}, "volume_above_measured_percent": 0.9, "magnetic_order": "none"}, {"method": "optB88-vdW", "program": "VASP 6.6.1", "values": {"formation energy": -1.125}, "volume_above_measured_percent": 3.3, "magnetic_order": "none"}, {"method": "PBE+D3", "program": "our DFT code", "values": {"formation energy": -1.066}, "volume_above_measured_percent": -0.4, "magnetic_order": "none", "vCPU_hours": 0.038, "longest_run": "Our DFT code, PBE+D3 single point with band energies (6 atoms, 7×7×7 k-mesh, bands at 72 k-points): 10 s on 4 vCPUs (AMD EPYC)"}, {"method": "rev-vdW-DF2", "program": "VASP 6.6.1", "values": {"formation energy": -1.1}, "volume_above_measured_percent": 1.2, "magnetic_order": "none"}, {"method": "revPBE+D3", "program": "our DFT code", "values": {"formation energy": -1.029}, "volume_above_measured_percent": -1.9, "magnetic_order": "none", "vCPU_hours": 0.034, "longest_run": "Our DFT code, revPBE+D3 relaxation (6 atoms, 7×7×7 k-mesh, 5 steps): 5 s on 4 vCPUs (AMD EPYC)"}, {"method": "rVV10", "program": "VASP 6.6.1", "values": {"formation energy": -1.068}, "volume_above_measured_percent": 6.7, "magnetic_order": "none"}, {"method": "vdW-DF-cx", "program": "VASP 6.6.1", "values": {"formation energy": -1.093}, "volume_above_measured_percent": -0.7, "magnetic_order": "none"}, {"method": "vdW-DF2", "program": "VASP 6.6.1", "values": {"formation energy": -1.126}, "volume_above_measured_percent": 14.2, "magnetic_order": "none"}, {"method": "vdW-DF3-opt2", "program": "VASP 6.6.1", "values": {"formation energy": -1.101}, "volume_above_measured_percent": 0.8, "magnetic_order": "none"}, {"method": "BEEF-vdW, with its ensemble's spread", "program": "VASP 6.6.1", "relaxed_again_from": "r²SCAN", "uncertainty_of_the_calculation": {"formation energy": 0.09}, "values": {"formation energy": -1.07}}], "meta-GGAs": [{"method": "LAK", "program": "VASP 6.6.1", "values": {"formation energy": -1.093}, "volume_above_measured_percent": 6.6, "magnetic_order": "none", "notes_on_the_results": {"notes": ["Its formation energy is from double hcp La (space group P6_3/mmc, antiferromagnetic in LAK, unlike the real metal) and fcc Pt (space group Fm-3m, ferromagnetic in LAK, unlike the real metal)."]}}, {"method": "MS2", "program": "VASP 6.6.1", "values": {"formation energy": -1.077}, "volume_above_measured_percent": -1.5, "magnetic_order": "none"}, {"method": "revTPSS", "program": "VASP 6.6.1", "notes": ["In our tests this functional took one or more elements, which it isn't run on, to energies that seem too low by over 0.1 eV per atom. A compound could do the same."], "values": {"formation energy": -1.034}, "volume_above_measured_percent": -1.0, "magnetic_order": "none"}, {"method": "r²SCAN", "program": "our DFT code", "values": {"formation energy": -1.157, "cohesive energy": 6.25}, "volume_above_measured_percent": 1.6, "magnetic_order": "none", "vCPU_hours": 0.066, "longest_run": "Our DFT code, r²SCAN single point with band energies (6 atoms, 7×7×7 k-mesh, bands at 233 k-points): 10 s on 4 vCPUs (AMD EPYC)"}, {"method": "r²SCAN", "program": "VASP 6.6.1", "values": {"formation energy": -1.161, "cohesive energy": 6.24}, "volume_above_measured_percent": 1.4, "magnetic_order": "none"}, {"method": "r²SCAN", "program": "ABINIT 10.8.3", "values": {"formation energy": -1.151}, "volume_above_measured_percent": 2.2, "magnetic_order": "none"}, {"method": "r²SCAN+D3", "program": "our DFT code", "values": {"formation energy": -1.156}, "volume_above_measured_percent": 0.0, "magnetic_order": "none", "vCPU_hours": 0.062, "longest_run": "Our DFT code, r²SCAN+D3 single point with band energies (6 atoms, 7×7×7 k-mesh, bands at 72 k-points): 12 s on 4 vCPUs (AMD EPYC)"}, {"method": "r²SCAN+D4", "program": "our DFT code", "values": {"formation energy": -1.153}, "volume_above_measured_percent": 0.7, "magnetic_order": "none", "vCPU_hours": 0.057, "longest_run": "Our DFT code, r²SCAN+D4 single point with band energies (6 atoms, 7×7×7 k-mesh, bands at 233 k-points): 10 s on 4 vCPUs (AMD EPYC)"}, {"method": "r²SCAN+rVV10", "program": "our DFT code", "values": {"formation energy": -1.15, "cohesive energy": 6.64}, "volume_above_measured_percent": 0.3, "magnetic_order": "none", "vCPU_hours": 0.099, "longest_run": "Our DFT code, r²SCAN+rVV10 single point with band energies (6 atoms, 7×7×7 k-mesh, bands at 72 k-points): 12 s on 4 vCPUs (AMD EPYC)"}, {"method": "SCAN", "program": "VASP 6.6.1", "values": {"formation energy": -1.274}, "volume_above_measured_percent": -1.1, "magnetic_order": "none", "notes_on_the_results": {"notes": ["Its formation energy is from double hcp La (space group P6_3/mmc) and fcc Pt (space group Fm-3m, ferromagnetic in SCAN, unlike the real metal)."]}}, {"method": "r²SCAN+rVV10, corrected for spin–orbit coupling", "program": "our DFT code", "structure_from": "r²SCAN+rVV10", "spin_orbit_shift_from": {"formation energy": "r²SCAN+rVV10+SOC in our DFT code", "cohesive energy": "r²SCAN+rVV10+SOC in our DFT code"}, "values": {"formation energy": -1.129, "cohesive energy": 6.24}, "vCPU_hours": 0.036, "longest_run": "Our DFT code, r²SCAN+rVV10+SOC single point with density of states (6 atoms, 6×6×6 k-mesh, 12×12×12 k-mesh for the density of states): 8 s on 16 vCPUs (AMD EPYC)"}, {"method": "r²SCAN, corrected for spin–orbit coupling", "program": "our DFT code", "structure_from": "r²SCAN", "spin_orbit_shift_from": {"formation energy": "r²SCAN+SOC in our DFT code", "cohesive energy": "r²SCAN+SOC in our DFT code"}, "values": {"formation energy": -1.135, "cohesive energy": 5.85}, "vCPU_hours": 0.067, "longest_run": "Our DFT code, r²SCAN+SOC single point with density of states (6 atoms, 6×6×6 k-mesh, 12×12×12 k-mesh for the density of states): 15 s on 16 vCPUs (AMD EPYC)"}], "hybrid functionals": [{"method": "B3LYP", "program": "our DFT code", "values": {"formation energy": -1.243}, "volume_above_measured_percent": 6.7, "magnetic_order": "none", "vCPU_hours": 1.3, "longest_run": "Our DFT code, B3LYP relaxation (6 atoms, 5×5×5 k-mesh, 5 steps): 2.4 min on 16 vCPUs (AMD EPYC)", "notes_on_the_results": {"notes": ["Its formation energy is from double hcp La (space group P6_3/mmc) and fcc Pt (space group Fm-3m, ferromagnetic in the lowest state that our search found in B3LYP, unlike the real metal)."]}}, {"method": "HSE06", "program": "our DFT code", "values": {"formation energy": -1.187}, "volume_above_measured_percent": 0.9, "magnetic_order": "none", "vCPU_hours": 0.86, "longest_run": "Our DFT code, HSE06 relaxation (6 atoms, 5×5×5 k-mesh, 4 steps): 55 s on 16 vCPUs (AMD EPYC)", "notes_on_the_results": {"notes": ["Its formation energy is from double hcp La (space group P6_3/mmc) and fcc Pt (space group Fm-3m, ferromagnetic in the lowest state that our search found in HSE06, unlike the real metal; the moments lower it by about 40 meV per atom)."]}}, {"method": "HSE06", "program": "VASP 6.6.1", "values": {"formation energy": -1.211}, "volume_above_measured_percent": 1.1, "magnetic_order": "ferromagnetic, too faint to trust", "notes_on_the_results": {"notes": ["Its formation energy is from double hcp La (space group P6_3/mmc) and fcc Pt (space group Fm-3m, ferromagnetic in the lowest state that our search found in HSE06, unlike the real metal; the moments lower it by about 40 meV per atom)."]}}, {"method": "HSE06+D3", "program": "our DFT code", "values": {"formation energy": -1.233}, "volume_above_measured_percent": -4.0, "magnetic_order": "none", "vCPU_hours": 0.97, "longest_run": "Our DFT code, HSE06+D3 relaxation (6 atoms, 5×5×5 k-mesh, 5 steps): 95 s on 16 vCPUs (AMD EPYC)", "notes_on_the_results": {"notes": ["Its formation energy is from double hcp La (space group P6_3/mmc) and fcc Pt (space group Fm-3m, ferromagnetic in the lowest state that our search found in HSE06+D3, unlike the real metal; the moments lower it by about 40 meV per atom)."]}}, {"method": "HSEsol", "program": "our DFT code", "values": {"formation energy": -1.2}, "volume_above_measured_percent": -1.8, "magnetic_order": "none", "vCPU_hours": 0.88, "longest_run": "Our DFT code, HSEsol relaxation (6 atoms, 5×5×5 k-mesh, 5 steps): 78 s on 16 vCPUs (Intel Xeon)", "notes_on_the_results": {"notes": ["Its formation energy is from double hcp La (space group P6_3/mmc) and fcc Pt (space group Fm-3m, ferromagnetic in the lowest state that our search found in HSEsol, unlike the real metal)."]}}, {"method": "PBE0", "program": "our DFT code", "values": {"formation energy": -1.215}, "volume_above_measured_percent": 1.0, "magnetic_order": "none", "vCPU_hours": 1.3, "longest_run": "Our DFT code, PBE0 single point (6 atoms, 5×5×5 k-mesh, spin-polarised): 98 s on 16 vCPUs (AMD EPYC)", "notes_on_the_results": {"notes": ["Its formation energy is from double hcp La (space group P6_3/mmc) and fcc Pt (space group Fm-3m, ferromagnetic in the lowest state that our search found in PBE0, unlike the real metal)."]}}, {"method": "r²SCANh", "program": "our DFT code", "values": {"formation energy": -1.213}, "volume_above_measured_percent": 1.1, "magnetic_order": "none", "vCPU_hours": 1.1, "longest_run": "Our DFT code, r²SCANh relaxation (6 atoms, 5×5×5 k-mesh, 4 steps): 2.2 min on 16 vCPUs (Intel Xeon)", "notes_on_the_results": {"notes": ["Its formation energy is from double hcp La (space group P6_3/mmc) and fcc Pt (space group Fm-3m, ferromagnetic in the lowest state that our search found in r²SCANh, unlike the real metal)."]}}, {"method": "HSE06, corrected for spin–orbit coupling", "program": "our DFT code", "structure_from": "HSE06", "spin_orbit_shift_from": {"formation energy": "r²SCAN+SOC in our DFT code"}, "values": {"formation energy": -1.166}, "vCPU_hours": 0.031, "longest_run": "Our DFT code, r²SCAN+SOC single point with density of states (6 atoms, 6×6×6 k-mesh, 12×12×12 k-mesh for the density of states): 7 s on 16 vCPUs (AMD EPYC)", "notes_on_the_results": {"notes": ["Its formation energy is from double hcp La (space group P6_3/mmc) and fcc Pt (space group Fm-3m, ferromagnetic in the lowest state that our search found in HSE06, unlike the real metal; the moments lower it by about 40 meV per atom)."]}}], "the RPA": [{"method": "RPA", "program": "VASP 6.6.1", "structure_from": "r²SCAN", "uncertainty_of_the_calculation": {"formation energy": 0.04}, "notes": ["The RPA's orbitals, r²SCAN's and not PBEsol's, were chosen here partly because they matched measured energies and volumes slightly better, in tests that may have included this crystal."], "values": {"formation energy": -1.06}}]}, "without_a_value": [{"methods": ["r²SCAN-L in VASP"], "why": "Our set-up doesn't run it."}, {"methods": ["OFR2 in VASP"], "why": "Our set-up doesn't run it."}, {"methods": ["AFQMC on cohesion, on r²SCAN in our DFT code"], "why": "Our set-up doesn't run it: AFQMC isn't set up for La, for want of an atomic dataset with which its Hartree–Fock and RPA parts are known to be sound."}, {"methods": ["diffusion Monte Carlo on cohesion, on r²SCAN in our DFT code"], "why": "Our set-up doesn't run it: As it's set up here, diffusion Monte Carlo takes only an insulator without moments, and this crystal isn't one."}]}